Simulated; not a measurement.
{"series": "on several surfaces: first SiH₃(NiPr₂) dissociates at its bond to NiPr₂; and in this step the fragment gives H to the face", "what_changes": "the surface", "about": "These values are gathered from the members' own records, and the series may have further members that aren't given here. A pair of members is compared in the methods that have both. The methods disagree on it if two put it in opposite orders, each by more than any stated margin, and it's otherwise too close to tell if one is within that margin. Signs are counted likewise. A percentage is null where the mean size is within the margin. Agreement between methods doesn't show that they're right.", "quantities": [{"quantity": "the barrier from the lowest earlier minimum on the surface to the saddle, in eV", "methods_and_checks": ["Plane-wave PAW DFT on slabs in VASP 6.6.1, with no zero-point terms. A learned potential proposed the structures, r²SCAN+rVV10 converged them, and any other method is a single point on those. This sort of step hasn't been checked against measurements. Where 17 of our saddles' energies from the gas were set against experiments, mostly for small molecules on silicon and metals, r²SCAN+rVV10 was off by 0.38 eV on average (70% of their mean size), and too low in 16. On the same structures the error was 0.30 eV (55%) in rev-vdW-DF2, 0.28 eV (51%) in RPBE. These checks, and any counts of repeated searches, are from calculations in our DFT code, another code. On our DFT code's structures for 81 cases, VASP's barriers and energies differed from that code's by a mean 0.016 eV in r²SCAN+rVV10 (1.4% of their mean size), by 0.009 eV or less in HSE06-D3(BJ) and RPBE (under 1%), and by 0.031 eV in rev-vdW-DF2 (3%). In the 38 quickest of 64 cases that were repeated whole, r²SCAN+rVV10's values differed by a median 0.013 eV (1%). But three of those searches ended with another path or site, and had values up to fourfold, or 1.5 eV, apart. RPBE has no dispersion term, so can put a state that dispersion binds, as it does a large adsorbed molecule, far too high. The methods' agreement is therefore also counted without it."], "members": [{"member": "bare Si(100), with buckled dimers (p(2×2))", "note": "Its value was withheld."}, {"member": "bare monoclinic HfO₂(-111)", "r²SCAN+rVV10": 0.78, "HSE06-D3(BJ)": 0.74, "rev-vdW-DF2": 0.83, "RPBE": 1.04}, {"member": "bare β-Si₃N₄(0001)", "r²SCAN+rVV10": 0.54, "HSE06-D3(BJ)": 0.49, "rev-vdW-DF2": 0.36, "RPBE": 0.46}], "agreement": {"margin": 0.03, "all methods but RPBE": {"on_each_member's_sign": {"agree": 2, "disagree": 0}, "on_each_pair's_order": {"agree": 1, "disagree": 0}}, "all methods": {"on_each_member's_sign": {"agree": 2, "disagree": 0}, "on_each_pair's_order": {"agree": 1, "disagree": 0}}, "HSE06-D3(BJ) against r²SCAN+rVV10": {"on_each_member's_sign": {"agree": 2, "disagree": 0}, "on_each_pair's_order": {"agree": 1, "disagree": 0}, "mean_difference": -0.045, "mean_absolute_difference_as_percent_of_the_mean_size": 6.8, "mean_absolute_difference_in_changes_between_members_as_percent_of_their_mean_size": 4.2}, "rev-vdW-DF2 against r²SCAN+rVV10": {"on_each_member's_sign": {"agree": 2, "disagree": 0}, "on_each_pair's_order": {"agree": 1, "disagree": 0}, "mean_difference": -0.065, "mean_absolute_difference_as_percent_of_the_mean_size": 17.4, "mean_absolute_difference_in_changes_between_members_as_percent_of_their_mean_size": 95.8}, "RPBE against r²SCAN+rVV10": {"on_each_member's_sign": {"agree": 2, "disagree": 0}, "on_each_pair's_order": {"agree": 1, "disagree": 0}, "mean_difference": 0.09, "mean_absolute_difference_as_percent_of_the_mean_size": 25.8, "mean_absolute_difference_in_changes_between_members_as_percent_of_their_mean_size": 141.7}}}, {"quantity": "the largest rise on the whole way from the reactants to the products, any desorption included, in eV", "methods_and_checks": ["Plane-wave PAW DFT on slabs in VASP 6.6.1, with no zero-point terms. A learned potential proposed the structures, r²SCAN+rVV10 converged them, and any other method is a single point on those. This sort of step hasn't been checked against measurements. Where 17 of our saddles' energies from the gas were set against experiments, mostly for small molecules on silicon and metals, r²SCAN+rVV10 was off by 0.38 eV on average (70% of their mean size), and too low in 16. On the same structures the error was 0.30 eV (55%) in rev-vdW-DF2, 0.28 eV (51%) in RPBE. These checks, and any counts of repeated searches, are from calculations in our DFT code, another code. On our DFT code's structures for 81 cases, VASP's barriers and energies differed from that code's by a mean 0.016 eV in r²SCAN+rVV10 (1.4% of their mean size), by 0.009 eV or less in HSE06-D3(BJ) and RPBE (under 1%), and by 0.031 eV in rev-vdW-DF2 (3%). In the 38 quickest of 64 cases that were repeated whole, r²SCAN+rVV10's values differed by a median 0.013 eV (1%). But three of those searches ended with another path or site, and had values up to fourfold, or 1.5 eV, apart. RPBE has no dispersion term, so can put a state that dispersion binds, as it does a large adsorbed molecule, far too high. The methods' agreement is therefore also counted without it."], "members": [{"member": "bare Si(100), with buckled dimers (p(2×2))", "note": "Its value was withheld."}, {"member": "bare monoclinic HfO₂(-111)", "r²SCAN+rVV10": 0.78, "HSE06-D3(BJ)": 0.74, "rev-vdW-DF2": 0.83, "RPBE": 1.04}, {"member": "bare β-Si₃N₄(0001)", "r²SCAN+rVV10": 0.54, "HSE06-D3(BJ)": 0.49, "rev-vdW-DF2": 0.36, "RPBE": 0.46}], "agreement": {"margin": 0.03, "all methods but RPBE": {"on_each_member's_sign": {"agree": 2, "disagree": 0}, "on_each_pair's_order": {"agree": 1, "disagree": 0}}, "all methods": {"on_each_member's_sign": {"agree": 2, "disagree": 0}, "on_each_pair's_order": {"agree": 1, "disagree": 0}}, "HSE06-D3(BJ) against r²SCAN+rVV10": {"on_each_member's_sign": {"agree": 2, "disagree": 0}, "on_each_pair's_order": {"agree": 1, "disagree": 0}, "mean_difference": -0.045, "mean_absolute_difference_as_percent_of_the_mean_size": 6.8, "mean_absolute_difference_in_changes_between_members_as_percent_of_their_mean_size": 4.2}, "rev-vdW-DF2 against r²SCAN+rVV10": {"on_each_member's_sign": {"agree": 2, "disagree": 0}, "on_each_pair's_order": {"agree": 1, "disagree": 0}, "mean_difference": -0.065, "mean_absolute_difference_as_percent_of_the_mean_size": 17.4, "mean_absolute_difference_in_changes_between_members_as_percent_of_their_mean_size": 95.8}, "RPBE against r²SCAN+rVV10": {"on_each_member's_sign": {"agree": 2, "disagree": 0}, "on_each_pair's_order": {"agree": 1, "disagree": 0}, "mean_difference": 0.09, "mean_absolute_difference_as_percent_of_the_mean_size": 25.8, "mean_absolute_difference_in_changes_between_members_as_percent_of_their_mean_size": 141.7}}}, {"quantity": "the reaction energy, in eV", "methods_and_checks": ["Plane-wave PAW DFT on slabs in VASP 6.6.1, with no zero-point terms. A learned potential proposed the structures, r²SCAN+rVV10 converged them, and any other method is a single point on those. This sort of step hasn't been checked against measurements. Where 17 of our saddles' energies from the gas were set against experiments, mostly for small molecules on silicon and metals, r²SCAN+rVV10 was off by 0.38 eV on average (70% of their mean size), and too low in 16. On the same structures the error was 0.30 eV (55%) in rev-vdW-DF2, 0.28 eV (51%) in RPBE. These checks, and any counts of repeated searches, are from calculations in our DFT code, another code. On our DFT code's structures for 81 cases, VASP's barriers and energies differed from that code's by a mean 0.016 eV in r²SCAN+rVV10 (1.4% of their mean size), by 0.009 eV or less in HSE06-D3(BJ) and RPBE (under 1%), and by 0.031 eV in rev-vdW-DF2 (3%). In the 38 quickest of 64 cases that were repeated whole, r²SCAN+rVV10's values differed by a median 0.013 eV (1%). But three of those searches ended with another path or site, and had values up to fourfold, or 1.5 eV, apart. RPBE has no dispersion term, so can put a state that dispersion binds, as it does a large adsorbed molecule, far too high. The methods' agreement is therefore also counted without it."], "members": [{"member": "bare Si(100), with buckled dimers (p(2×2))", "note": "Its own record lists a doubt.", "r²SCAN+rVV10": -0.88, "HSE06-D3(BJ)": -0.8, "rev-vdW-DF2": -0.75, "RPBE": -0.62}, {"member": "bare monoclinic HfO₂(-111)", "r²SCAN+rVV10": -0.17, "HSE06-D3(BJ)": -0.26, "rev-vdW-DF2": -0.14, "RPBE": -0.2}, {"member": "bare β-Si₃N₄(0001)", "r²SCAN+rVV10": -1.01, "HSE06-D3(BJ)": -1.07, "rev-vdW-DF2": -1.06, "RPBE": -0.95}], "agreement": {"margin": 0.03, "all methods but RPBE": {"on_each_member's_sign": {"agree": 3, "disagree": 0}, "on_each_pair's_order": {"agree": 3, "disagree": 0}}, "all methods": {"on_each_member's_sign": {"agree": 3, "disagree": 0}, "on_each_pair's_order": {"agree": 3, "disagree": 0}}, "HSE06-D3(BJ) against r²SCAN+rVV10": {"on_each_member's_sign": {"agree": 3, "disagree": 0}, "on_each_pair's_order": {"agree": 3, "disagree": 0}, "mean_difference": -0.0233, "mean_absolute_difference_as_percent_of_the_mean_size": 11.2, "mean_absolute_difference_in_changes_between_members_as_percent_of_their_mean_size": 20.2}, "rev-vdW-DF2 against r²SCAN+rVV10": {"on_each_member's_sign": {"agree": 3, "disagree": 0}, "on_each_pair's_order": {"agree": 3, "disagree": 0}, "mean_difference": 0.0367, "mean_absolute_difference_as_percent_of_the_mean_size": 10.2, "mean_absolute_difference_in_changes_between_members_as_percent_of_their_mean_size": 21.4}, "RPBE against r²SCAN+rVV10": {"on_each_member's_sign": {"agree": 3, "disagree": 0}, "on_each_pair's_order": {"agree": 3, "disagree": 0}, "mean_difference": 0.0967, "mean_absolute_difference_as_percent_of_the_mean_size": 17.0, "mean_absolute_difference_in_changes_between_members_as_percent_of_their_mean_size": 34.5}}}]}